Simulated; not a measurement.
{"formula": "EuRu2Si2", "space_group": "I4/mmm", "property": "electric field gradients and quadrupole couplings", "method": {"name": "r²SCAN", "program": "dft", "known_error": "In our tests on 74 crystals, none a known magnet or with a U, 83 quadrupole couplings lay typically 10% from the measured ones, but small ones can be far off, and in four salts with nearly degenerate d orbitals Fe's Mössbauer splittings were mostly 1.6 to 3 times too large."}, "notes": ["The gradients are for atoms at rest. Vzz is the tensor's principal value of largest size. A coupling is the size of eQVzz/h, for the isotope's tabulated quadrupole moment Q (Stone, IAEA, INDC(NDS)-0833, 2021).", "Spin–orbit coupling is left out, which can move the gradients at and beside Eu. In our tests it moved some heavy elements' by next to nothing, and Bi's in Bi₂Se₃ by over half.", "We haven't compared a gradient at Eu with measurement, so the known error doesn't cover it.", "The gradients are those of the magnetic state, whose order, uneven filling of the orbitals or slight distortion can give a site a gradient or an asymmetry that the structure's symmetry forbids. Where it makes a site's atoms differ, the largest is given. An NQR line leaves out the hyperfine field of that order, which would split it.", "The remaining notes are on the crystal's structure and ground state.", "r²SCAN puts Eu's filled 4f levels too high, which narrows the gap of a compound of divalent Eu or closes it, and its volume can be 5% too small. It also binds trivalent Eu too weakly, by about 0.6 eV for each Eu atom beyond its usual error, in our test against measurement.", "r²SCAN can choose the wrong magnetic order in a metal."], "caution": "Some of these results are doubtful; see the notes after them.", "structure": {"cell": {"a": 4.206, "c": 9.829}, "sites": [["Eu", "2a", 0, 0, 0], ["Ru", "4d", 0, 0.5, 0.25], ["Si", "4e", 0, 0, 0.3604]], "relaxed_in": "r²SCAN", "starting_structure": "a calculated one from the Materials Project"}, "values": {"sites": {"Eu": {"Vzz_1e21_V_per_m2": -19.6, "asymmetry": 0.0, "Vzz_axis": "along c (towards a neighbouring Si)", "isotope": "151Eu", "quadrupole_coupling_size_MHz": 428, "highest_NQR_line_MHz": 128}, "Ru": {"Vzz_1e21_V_per_m2": 7.96, "asymmetry": 0.0, "isotope": "101Ru", "quadrupole_coupling_size_MHz": 88.5, "highest_NQR_line_MHz": 26.5}, "Si": {"Vzz_1e21_V_per_m2": 3.24, "asymmetry": 0.0}}}, "ground_state": {"method": "r²SCAN", "program": "dft", "energy_above_hull_meV_per_atom": 0, "magnetic_order": "ferromagnetic"}, "notes_on_the_results": {"notes": ["At Ru and Si, a coarser mesh of k-points may change the gradient by up to a quarter, or by 0.04 × 10²¹ V/m² where it is small."]}, "run_times": {"this_property": ["r²SCAN single point with electric field gradients (5 atoms, 4,800 k-points, spin-polarised): 38 s on 16 vCPUs (AMD EPYC).", "r²SCAN single point with electric field gradients (5 atoms, 2,025 k-points, spin-polarised): 55 s on 4 vCPUs (AMD EPYC).", "Together these used 14 vCPU-minutes."]}}